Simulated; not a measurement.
{"formula": "CaTiSiO5", "space_group": "C2/c", "property": "relaxed structure and ground state", "method": {"name": "vdW-DF-cx", "program": "VASP 6.6.1", "in_general": "The crystal is relaxed with density functional theory in VASP, a plane-wave PAW code, using vdW-DF-cx, a nonlocal van der Waals functional, with spin. DFT starts from a learned potential's guess (PET-MAD or PET-OMat) where that lies near the starting structure, and from the starting structure too where the guess goes far. A few collinear magnetic orders are tried wherever a moment survives, and the relaxation keeps the starting symmetry unless such an order lowers it. All this is at 0 K, for perfectly ordered crystals, without zero-point energy, spin–orbit coupling or a Hubbard U. VASP gives the energies, forces and stresses, and our own optimiser moves the atoms and the cell, with the stress corrected for the finite cutoff."}, "structure": {"cell": {"a": 6.552, "b": 8.705, "c": 7.027, "beta": 113.66}, "sites": [["Ca", "4e", 0, 0.3303, 0.25], ["Ti", "4a", 0, 0, 0], ["Si", "4e", 0, 0.6815, 0.25], ["O", "4e", 0, 0.0711, 0.25], ["O", "8f", 0.1044, 0.2118, 0.617], ["O", "8f", 0.1849, 0.4353, 0.9139]], "relaxed_in": "vdW-DF-cx", "starting_structure": "a calculated one from the Materials Project", "before_relaxation": {"space_group": "C2/c", "cell": {"a": 6.637, "b": 8.791, "c": 7.118, "beta": 113.81}, "sites": [["Ca", "4e", 0, 0.3293, 0.25], ["Ti", "4a", 0, 0, 0], ["Si", "4e", 0, 0.6809, 0.25], ["O", "4e", 0, 0.0692, 0.25], ["O", "8f", 0.1004, 0.2129, 0.6161], ["O", "8f", 0.1856, 0.4358, 0.9088]]}}, "values": {"volume_Å3_per_atom": 11.47, "density_g_per_cm3": 3.55, "formation_energy_eV_per_atom": -3.179, "band_gap_eV": 3.07, "least_direct_gap_eV": 3.16, "magnetic_order": "none"}, "measured": ["Measured at 298 K, in space group P2_1/c: a = 6.562 Å, b = 8.714 Å, c = 7.068 Å and β = 113.82° (Taylor and Brown, American Mineralogist 61, 435, 1976; COD 9000509). The relaxed volume is 0.7% smaller. The relaxed crystal is more symmetric than the measured one: its cell's shape differs by strains of up to 0.3%, and its atoms are displaced by up to 0.10 Å. The measured crystal has twice as many atoms in its primitive cell."], "notes_on_the_results": {"notes": ["Relaxed CaTiSiO₅: space group C2/c, 16 atoms in the primitive cell, 11.47 Å³ per atom, 3.55 g/cm³", "Neighbours: Ca has 9 O (7 at 2.26 to 2.60 and 2 at 3.19 Å) and 1 Si at 3.06 Å [2 more O at 3.58 Å]. Ti has 6 O (2 at 1.86, 2 at 1.99 and 2 at 2.02 Å) [TiO₆ octahedron]. Si has 4 O at 1.65 Å [SiO₄ tetrahedron, angles 104 to 113°]. O1 has 2 Ti at 1.86 Å (141° apart) and 1 Ca at 2.26 Å. O2 has 1 Si at 1.65 Å, 1 Ti at 2.02 Å (Si–O–Ti 127°) and 2 Ca at 2.40 and 2.60 Å. O3 has 1 Si at 1.65 Å, 1 Ti at 1.99 Å (Si–O–Ti 141°) and 2 Ca at 2.42 and 3.19 Å. The shortest Ti–Si distance is 3.28 Å, Ca–Ti 3.37 Å, Ti–Ti 3.51 Å, Si–Si 3.91 Å and Ca–Ca 3.97 Å.", "Formation energy: −3.179 eV per atom, from fcc Ca (space group Fm-3m), ω-Ti (space group P6/mmm; vdW-DF-cx puts this form 14 meV per atom lower than hcp Ti), Si (space group Fd-3m) and O₂ molecules.", "Magnetism: no moments survive from a start with parallel spins.", "Band gap (vdW-DF-cx): 3.07 eV, indirect, from a point near k = (0.37, 0.04, −0.25) to Γ. The least direct gap is 3.16 eV, at a point near k = (0, 0.22, 0). Here k is in the reciprocal axes of the conventional cell."]}, "run_times": {"this_calculation": ["The learned potential PET-MAD, first guess at the structure, which DFT may not use (16 atoms): 13 s on 4 vCPUs (AMD EPYC).", "VASP, vdW-DF-cx single point, 2 runs (16 atoms): 40 s (30 k-points, spin-polarised, light settings) and 74 s (120 k-points) on 32 vCPUs (AMD EPYC).", "The learned potential PET-OMat, finite-difference Hessian to precondition DFT's relaxation (16 atoms): 11 s on 4 vCPUs (AMD EPYC).", "VASP, vdW-DF-cx relaxation (16 atoms, 30 k-points, 3 steps): 2.4 min on 32 vCPUs (Intel Xeon).", "VASP, vdW-DF-cx single point with band energies (16 atoms, 48 k-points, bands at 178 k-points): 2.5 min on 32 vCPUs (AMD EPYC).", "Together these used 3.6 vCPU-hours."]}}